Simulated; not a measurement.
{"formula": "La5Sc2Mg", "space_group": "I4mm", "property": "electric field gradients and quadrupole couplings", "method": {"name": "r²SCAN", "program": "dft", "known_error": "In our tests on 74 crystals, 83 quadrupole couplings of various elements lay typically 10% from the measured ones, and within 25% four times in five, though small ones can be far off."}, "notes": ["The gradients are for atoms at rest. Vzz is the tensor's principal value of largest size. A coupling is the size of eQVzz/h, for the isotope's tabulated quadrupole moment Q (Stone, IAEA, INDC(NDS)-0833, 2021). A site's number counts its element's sites in the structure's order."], "caution": "Some of these results are doubtful; see the notes after them.", "structure": {"cell": {"a": 7.295, "c": 9.589}, "sites": [["La", "2a", 0, 0, 0], ["La", "8c", 0.2272, 0.2272, 0.2926], ["Sc", "4b", 0, 0.5, 0.0397], ["Mg", "2a", 0, 0, 0.5646]], "relaxed_in": "r²SCAN", "starting_structure": "a calculated one from the Alexandria database"}, "values": {"sites": {"La1": {"Vzz_1e21_V_per_m2": 2.06, "asymmetry": 0.0, "isotope": "139La", "quadrupole_coupling_size_MHz": 10.3, "highest_NQR_line_MHz": 2.2}, "La2": {"Vzz_1e21_V_per_m2": -11.6, "asymmetry": 0.55, "isotope": "139La", "quadrupole_coupling_size_MHz": 57.8, "highest_NQR_line_MHz": 12.0}, "Sc": {"Vzz_1e21_V_per_m2": 0.88, "asymmetry": 0.15, "Vzz_axis": "at right angles to c (towards a neighbouring Mg)", "isotope": "45Sc", "quadrupole_coupling_size_MHz": 4.66, "highest_NQR_line_MHz": 0.996}, "Mg": {"Vzz_1e21_V_per_m2": -0.24, "asymmetry": 0.0, "isotope": "25Mg", "quadrupole_coupling_size_MHz": 1.17, "highest_NQR_line_MHz": 0.352}}}, "ground_state": {"method": "r²SCAN", "program": "dft", "energy_above_hull_meV_per_atom": 89, "magnetic_order": "none"}, "notes_on_the_results": {"notes": ["Among the atoms of Sc, Vzz lies along 2 different directions.", "At La1, La2 and Mg, a coarser mesh of k-points may change the gradient by up to a quarter, or by 0.04 × 10²¹ V/m² where it is small.", "The remaining notes are on the crystal's structure and ground state.", "The crystal's relaxation moved far from the starting structure."]}, "run_times": {"this_property": ["r²SCAN single point with electric field gradients (8 atoms, 1,536 k-points): 11 s on 16 vCPUs (AMD EPYC).", "r²SCAN single point with electric field gradients (8 atoms, 9×9×9 k-mesh): 23 s on 4 vCPUs (AMD EPYC).", "Together these used 4.5 vCPU-minutes."]}}